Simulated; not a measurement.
{"formula": "TiN", "space_group": "Fm-3m", "property": "relaxed structure and ground state", "method": {"name": "PBEsol", "program": "VASP 6.6.1", "in_general": "The crystal is relaxed with density functional theory in VASP, a plane-wave PAW code, using PBEsol, a GGA functional, with spin. DFT starts from a learned potential's guess (PET-MAD or PET-OMat) where that lies near the starting structure, and from the starting structure too where the guess goes far. A few collinear magnetic orders are tried wherever a moment survives, and the relaxation keeps the starting symmetry unless such an order lowers it. All this is at 0 K, for perfectly ordered crystals, without zero-point energy, spin–orbit coupling, a Hubbard U or long-range dispersion forces. VASP gives the energies, forces and stresses, and our own optimiser moves the atoms and the cell, with the stress corrected for the finite cutoff."}, "structure": {"cell": {"a": 4.203}, "sites": [["Ti", "4a", 0, 0, 0], ["N", "4b", 0.5, 0.5, 0.5]], "relaxed_in": "PBEsol", "starting_structure": "a measured one from the Crystallography Open Database", "before_relaxation": {"space_group": "Fm-3m", "cell": {"a": 4.238}, "sites": [["Ti", "4a", 0, 0, 0], ["N", "4b", 0.5, 0.5, 0.5]]}}, "values": {"volume_Å3_per_atom": 9.28, "density_g_per_cm3": 5.53, "formation_energy_eV_per_atom": -1.935, "band_gap_eV": 0.0, "magnetic_order": "none"}, "measured": ["Measured at an unlisted temperature: a = 4.238 Å (Acta Chemica Scandinavica, 1954; COD 1100036). The relaxed volume is 2.5% smaller."], "notes_on_the_results": {"notes": ["Relaxed TiN: space group Fm-3m, 2 atoms in the primitive cell, 9.28 Å³ per atom, 5.53 g/cm³", "Neighbours: Ti has 6 N at 2.10 Å and 12 Ti at 2.97 Å [TiN₆ octahedron]. N has 6 Ti at 2.10 Å.", "Formation energy: −1.935 eV per atom, from ω-Ti (space group P6/mmm; PBEsol puts this form 14 meV per atom lower than hcp Ti) and N₂ molecules.", "Magnetism: no moments. No lower state came from starting with parallel spins.", "Band gap (PBEsol): none, so it is a metal. The density of states at the Fermi level, averaged over about 0.1 eV, is 0.40 per eV per atom."]}, "run_times": {"this_calculation": ["VASP, PBEsol single point, 3 runs (2 atoms, light settings): from 7 s (13×13×13 k-mesh) to 12 s (6×6×6 k-mesh, spin-polarised) on 16 vCPUs (AMD EPYC), summing to 29 s.", "The learned potential PET-OMat, finite-difference Hessian to precondition DFT's relaxation, 2 runs (2 atoms): 7 to 8 s each on 4 vCPUs (Intel Xeon).", "VASP, PBEsol relaxation, 2 runs (2 atoms, 3 steps): 23 s (13×13×13 k-mesh) and 26 s (18×18×18 k-mesh) on 16 vCPUs (Intel Xeon).", "VASP, PBEsol single point with band energies (2 atoms, 13×13×13 k-mesh, bands at 199 k-points): 11 s on 16 vCPUs (Intel Xeon).", "Together these used 25 vCPU-minutes."]}}